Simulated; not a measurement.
{"formula": "Ag2CO3", "space_group": "C2/c", "property": "spin–orbit splittings at the band edges", "method": {"name": "r²SCAN with spin–orbit coupling", "program": "dft", "known_error": "In our tests on 11 semiconductors with no atom heavier than tellurium, r²SCAN's split-off energies were typically 5% under the measured ones (in Carrier and Wei, arXiv:cond-mat/0403409), while its gaps are usually too narrow, and its spin splittings have had only one test against measurement (Sakano et al., arXiv:1205.3005)."}, "notes": ["The bands, and so the gap, were made self-consistent with spin–orbit coupling, with no atom moved.", "The crystal has an inversion, which with time reversal keeps every level twofold, so no band's spins are split.", "Coordinates of k are in the reciprocal axes of the conventional cell.", "The remaining notes are on the crystal's structure and ground state.", "r²SCAN puts Cu's and Ag's filled d levels too high, so such a compound's gap is typically 0.8 to 1.5 eV too narrow, and can close."], "values": {"r²SCAN_gap_without_the_coupling_eV": 0.69, "r²SCAN_gap_with_the_coupling_eV": 0.68, "valence_top_at": "near k = (1, 0, −0.08)", "conduction_bottom_at": "Γ", "valence_spin_splitting_meV": 0, "valence_spin_splitting_coefficient_α_eV_Å": 0, "conduction_spin_splitting_meV": 0, "conduction_spin_splitting_coefficient_α_eV_Å": 0}, "measured": ["Measured on Ag2CO3 (monoclinic, P21/m): band gap 2.5 eV."], "structure": {"cell": {"a": 9.43, "b": 5.965, "c": 6.411, "beta": 120.91}, "sites": [["Ag", "8f", 0.1484, 0.0533, 0.237], ["C", "4e", 0, 0.5338, 0.25], ["O", "4e", 0, 0.7482, 0.25], ["O", "8f", 0.1321, 0.4251, 0.3003]], "relaxed_in": "r²SCAN", "starting_structure": "a calculated one from the Open Quantum Materials Database"}, "ground_state": {"method": "r²SCAN", "program": "dft", "energy_above_hull_meV_per_atom": 51, "magnetic_order": "none"}, "notes_on_the_results": {"notes": ["Without the coupling, neither edge is a threefold level that lies clear of the other bands, so no split-off energy is given.", "The remaining notes are on the crystal's structure and ground state.", "The crystal lies 51 meV per atom above another structure of this formula, a measured one (COD 1007035) in space group P2_1/m."]}, "run_times": {"this_property": ["r²SCAN+SOC single point with band energies (12 atoms, 100 k-points, with a search for the band edges over many further k-points): 10 s on 16 vCPUs (AMD EPYC)."]}}